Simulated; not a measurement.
{"formula": "CaAl2P2", "space_group": "P6_3/mmc", "property": "refractive index and optical absorption", "method": {"name": "r²SCAN by independent particles, moved to HSE06's gap, without excitons, local fields, phonons or spin–orbit coupling", "program": "dft", "known_error": "In our tests on 54 crystals with direct gaps over 1.2 eV, it missed the refractive index measured below the gap by 3% on average, while Abbe numbers were about a quarter too high, and absorption near the edge was often only half the measured."}, "structure": {"cell": {"a": 3.833, "c": 16.77}, "sites": [["Ca", "2a", 0, 0, 0], ["Al", "4f", "1/3", "2/3", 0.1729], ["P", "4f", "1/3", "2/3", 0.6132]], "relaxed_in": "r²SCAN", "starting_structure": "a calculated one, made by putting other elements into a structure from the Materials Project or the Crystallography Open Database and relaxing it with the learned potential PET-OMat"}, "values": {"refractive_index_at_long_wavelengths": 2.97, "electronic_permittivity": 8.8, "refractive_index_at_589_nm": 3.36, "refractive_index_at_589_nm_by_polarisation": {"across c": 3.26, "along c": 3.55}, "birefringence_at_long_wavelengths": 0.083, "birefringence_at_589_nm": 0.29, "abbe_number": null, "onset_of_direct_absorption_at_1_per_μm_eV": 2.49, "onset_above_band_gap_eV": 1.64, "onset_of_direct_absorption_at_10_per_μm_eV": 2.7, "direct_absorption_at_589_nm_per_μm": 0, "efficiency_of_an_ideal_solar_cell_0.5_μm_thick_by_direct_absorption_percent": 3.0}, "ground_state": {"method": "r²SCAN", "program": "dft", "energy_above_hull_meV_per_atom": 25, "magnetic_order": "none"}, "notes_on_the_results": {"notes": ["Every transition is moved up by 0.38 eV, which makes the least direct gap 2.46 eV, as in HSE06. The band gap in HSE06 is 0.85 eV, and without phonons nothing is absorbed between the two.", "The transition across r²SCAN's least direct gap, at Γ, is allowed: its Kane energy 2|p|²/m is 3.68 eV, as a mean over polarisations (0.00 across c and 11 along c).", "Some polarisation reaches 1 per μm at 2.46 eV, and at 2.64 eV all of them do, a spread of 0.18 eV. By axis, it is first reached at 2.64 eV across c and 2.46 eV along c.", "Up to 9 eV, the mean ε₂, smoothed, has peaks of 19 at 4.0 eV and 17 at 5.2 eV.", "The mean index rises by 0.5561 from 656 to 486 nm, for an Abbe number of 4.3, which doesn't count, since the crystal absorbs at or near those wavelengths.", "Sunlight (AM1.5G) offers 52.2 mA/cm² above the band gap of 0.85 eV, of which a film 500 nm thick on a mirror, with no reflection at its front, absorbs 6.3 by direct transitions. With only the radiative loss of a perfect absorber with that gap, a film's efficiency would be 3.0%. With so indirect a gap a real film also absorbs with a phonon's help, as silicon does, and could be far more efficient.", "The onsets share the error of HSE06's gap. In our tests on 27 semiconductors to which it gave under 1 eV, HSE06 missed the measured gap by 0.2 eV on average.", "The remaining notes are on the crystal's structure and ground state.", "At its size, the gap in r²SCAN is typically 20 to 40% too narrow, by our tests, and can be under half the real one."]}, "run_times": {"this_property": ["HSE06 single point with band energies (10 atoms, 98 k-points, bands at 3 k-points): 14 s on 16 vCPUs (AMD EPYC).", "r²SCAN single point with independent-particle optics, 2 runs (10 atoms, 243 k-points): 10 s (1 k-point for the optics, 27 empty bands) and 3.0 min (51 empty bands) on 4 vCPUs (AMD EPYC).", "Together these used 16 vCPU-minutes."]}}